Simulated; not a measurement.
{"fragment": "HCl", "formula": "HCl", "covered_by": "Cl*, 7 in the cell, or 7.7 a nm²", "face": "CoAl(110)", "about": "Part of a network of reactions for the thermal atomic layer deposition of CoAl on itself. The slab was cut from the crystal at rev-vdW-DF2's lattice (a = 2.839 Å), and is 6.2 Å thick, with its lowest 50% of atoms held and Al and Co outermost. It's the face that NiAl and RhAl have lowest in rev-vdW-DF2, and its surface energy is 5% above that of CoAl's own lowest, (210), at the middle of the film's range of chemical potentials. In rev-vdW-DF2's tests of this slab with Cl, CO and an adatom, a finer k-mesh than the energies' moved an energy of adsorption by up to 0.02 eV (0.8%), a wider cell (where the site was the same) by 0.006 eV (0.3%), and more held layers by 0.04 eV (1.9%), where the percentages are of those energies' mean size. The clean slab has no moment in rev-vdW-DF2, but r²SCAN+rVV10 has a magnetic state that is 41 meV an atom lower, which isn't used.", "method": "Plane-wave PAW DFT in our DFT code. rev-vdW-DF2 made the structures and vibrations, from starts that learned potentials proposed, and r²SCAN+rVV10, optB88-vdW and RPBE are single points on those structures. optB88-vdW is close kin to rev-vdW-DF2, so their agreement shows little. RPBE has no dispersion, so it binds large fragments too weakly, to the slab and to each other. A star marks what is adsorbed. Energies are electronic, with no zero-point energy unless they say so. PET-MAD ran with D3 dispersion. The slab is Al32Co32, with its lowest 32 atoms held, in a cell of 0.91 nm² by 22.5 Å, with a dipole correction. Its k-mesh is 2×2 shifted for structures and 3×3 shifted for energies, which are extrapolated from a Gaussian smearing of 0.2 eV. Each energy had a search for lower electronic states. rev-vdW-DF2's also tested for a magnet, and the other methods have spin only where it found one. In a bond or a structure the slab's atoms are marked (s) and the layer's (l), and z is from the slab's highest atom under the layer alone. Atoms count as bonded within 1.22 times the sum of their covalent radii plus 0.1 Å, and hollows of different stacking aren't told apart. Wavenumbers are with the slab held still, so by the reduced mass the stretch of a bond to one of its atoms is too low, by up to about half where that atom is much the lighter. The layer is held still too, so the stretch of a heavy atom's bond to one of its light atoms can be several times too low. The layer's copies are spectators, and whatever the equation names is added to them. Every structure has that same count, which stay whole on the slab but are arranged anew, and its energy is taken against the layer alone, as its own search arranged it, which needn't be the lowest way. What is added can squeeze the spectators into the rest of a small cell, which can cost more than on a wide face at this coverage. Only a metal atom that is added, bare or in a complex, may bond to spectators, and not if one of its ligands is their like. Any other bond to one counts as another species, and so as another step. Whether such a layer would form, or last at a process's temperature, isn't tested here.", "the_layer_alone_in_rev-vdW-DF2": {"copies_by_their_bonds": {"Cl to 2 Al and 1 Co": 6, "Cl to 1 Al and 2 Co": 1}}, "known_errors": ["Against 9 binding energies of H, O and small molecules on Ru, Rh and Ir, derived from measurements, the mean absolute error was 0.33 eV (29% of the mean size) in rev-vdW-DF2, 0.49 (43%) in r²SCAN+rVV10, 0.33 (29%) in optB88-vdW and 0.29 (25%) in RPBE. In rev-vdW-DF2, all of them were too strong. RPBE's error is mostly that of NH₃ and two alkanes, which it binds too weakly or not at all. In rev-vdW-DF2, 7 differences between them of over 0.2 eV (0.61 on average) were 25% off, and 100% had the right sign. So rev-vdW-DF2 missed our pass mark (0.2 eV and 25%, with differences under 50% off and 85% right in sign). Trends between faces are barely tested. No measured case had a halogen, a precursor or a large ligand, or was on Mo or a compound.", "That check is of clean faces. Among spectators only two values were checked, water's binding among O on Ru and CO's barrier to burning among O on Rh (with 0.44 of a layer, against the measured 0.5), and the mean absolute error was 0.18 eV (20% of the mean size) in rev-vdW-DF2, 0.33 (37%) in r²SCAN+rVV10, 0.18 (21%) in optB88-vdW and 0.27 (30%) in RPBE. These are too few for a pass.", "A lower arrangement may exist. A fragment that is no step's reactant has seldom had such a start.", "Of 161 random states and tops on covered faces, a search twice as long from another seed found one lower by over 0.1 eV for 29 (18%), by 1.12 eV at most, and only a higher one for 25. It found one for 1 of the 2 that had none.", "In 14 random cases with no spin in the narrower cells, VASP's r²SCAN+rVV10 gave the saddles' heights over their two ends within 0.008 eV of this program's on average (1.0% of their mean size), and 0.04 eV at worst."], "search": "The learned potential PET-MAD relaxed 72 starts, and then 32 changes to the lowest. Some were set aside, as it bonded to a spectator (29 starts); it broke up (2 starts); a spectator rose out of contact with the slab (1 start). Another learned potential relaxed the lowest again. DFT relaxed 5 of the proposed structures.", "reaction": "HCl(g) → HCl*", "its_energy_eV": {"covered": {"rev-vdW-DF2": -0.21, "r²SCAN+rVV10": -0.23, "optB88-vdW": -0.26, "RPBE": 0.11, "range": "0.37 eV, 183% of their mean size (0.05 eV without RPBE)", "signs": "differ, but only by RPBE's"}, "clean": {"rev-vdW-DF2": -0.26, "r²SCAN+rVV10": -0.26, "optB88-vdW": -0.28, "RPBE": -0.01}}, "rise_from_the_clean_face_eV": {"rev-vdW-DF2": 0.05, "r²SCAN+rVV10": 0.03, "optB88-vdW": 0.02, "RPBE": 0.12, "range": "0.10 eV, of values near zero (0.03 eV without RPBE)", "signs": "too near zero to tell"}, "in_rev-vdW-DF2": {"bonded": "it lies clear of the slab", "bonded_on_the_clean_face": "no bond to the slab", "bonds_to_the_slab_Å": "none, and the nearest contact is 3.80 Å", "own_bonds_Å": {"Cl1–H2": 1.3}, "bader_charge_e": -0.01, "bader_charges_e": {"Cl1": -0.3, "H2": 0.28}, "work_function_eV": {"the_layer_alone": 5.37, "with_it": 5.58}, "wavenumbers_cm-1": "36 49 58 204 254 2736", "to_the_nearest_spectators_Å": ["H2–Cl(l) 2.50", "Cl1–Cl(l) 3.63", "Cl1–Cl(l) 3.66"], "structure_Å": "Cl1 0.00 0.00 3.95; H2 -0.94 0.71 3.40; Cl(l) -2.50 1.84 1.81; Cl(l) -2.41 -1.59 1.75; Cl(l) 2.82 0.09 1.61"}, "run_times": ["a search for a fragment's layers with the learned potential PET-MAD (80 atoms): 1,915 s on 16 vCPUs (AMD EPYC).", "anneals by molecular dynamics, and relaxations with a learned potential, and not DFT (71 atoms): 99 s on one shared H100.", "relaxations with a learned potential, and not DFT, 2 runs (71 to 73 atoms): 1 to 3 s each on one shared H100.", "rev-vdW-DF2 relaxation of a slab in our DFT code, 9 runs (71 to 73 atoms): 40 to 204 s each on 16 vCPUs (AMD EPYC, Intel Xeon).", "rev-vdW-DF2 single point on a slab in our DFT code, with a search for lower electronic states, 4 runs (71 to 73 atoms): 15 to 1,481 s each on 16 vCPUs (AMD EPYC, Intel Xeon).", "a search for a fragment's poses with the learned potential PET-MAD (66 atoms): 126 s on 16 vCPUs (AMD EPYC).", "a search for a fragment's poses among spectators with the learned potential PET-MAD (73 atoms): 401 s on 16 vCPUs (Intel Xeon).", "r²SCAN+rVV10 single point on a slab in our DFT code, with a search for lower electronic states, 2 runs (71 to 73 atoms): 83 to 97 s each on 16 vCPUs (AMD EPYC).", "optB88-vdW single point on a slab in our DFT code, with a search for lower electronic states, 2 runs (71 to 73 atoms): 24 to 42 s each on 16 vCPUs (AMD EPYC).", "RPBE single point on a slab in our DFT code, with a search for lower electronic states, 2 runs (71 to 73 atoms): 21 to 35 s each on 16 vCPUs (AMD EPYC).", "rev-vdW-DF2 force constants of an adsorbate by finite differences in our DFT code (73 atoms): 136 s on 16 vCPUs (Intel Xeon)."]}